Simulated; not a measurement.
{"title": "Si₂Cl₆(g) → SiCl₃* + SiCl₃*, at two bonded surface atoms (bare Si and bare Si) on otherwise H-covered Si(110)", "sort": "dissociative adsorption", "process": "epitaxy on Si from the vapour, or its doping, pretreatment or contamination", "equation": "Si₂Cl₆(g) → SiCl₃* + SiCl₃*", "surface": "H-covered Si(110): unreconstructed. Each dangling bond bears H, except at the reacting site. The site is two bonded surface atoms (Si and Si), which are bare. What it costs to uncover a site isn't counted. In the equation, * marks a group on the surface.", "molecules": ["hexachlorodisilane"], "series": [{"series": "dissociative adsorption, as the reaction changes (crystal: Si; face: (110); cover of the other sites: H; at two bonded surface atoms (bare Si and bare Si))", "what_changes": "the reaction", "here": "Si₂Cl₆(g) → SiCl₃* + SiCl₃*"}, {"series": "dissociative adsorption, as the face changes (reaction: Si₂Cl₆(g) → SiCl₃* + SiCl₃*; crystal: Si; cover of the other sites: H)", "what_changes": "the face", "here": "(110), at two bonded surface atoms (bare Si and bare Si)"}, {"series": "dissociative adsorption, as the crystal changes (reaction: Si₂Cl₆(g) → SiCl₃* + SiCl₃*; face: (110); cover of the other sites: H; site: two bonded surface atoms)", "what_changes": "the crystal", "here": "Si, at two bonded surface atoms (bare Si and bare Si)"}], "method": {"slab": "The slab has 5 atomic layers, and was built at the bulk's r²SCAN+rVV10 lattice constants. Its lowest layer is held, as is the underside's ending of H. The top's reconstruction and cover were chosen, and weren't tested against others. For this record DFT relaxed all but the 24 held atoms of the slab's 82 (Si₆₀H₂₂), in a periodic cell of 11.53 by 10.87 Å at 90° (1.25 nm²) that is 25 Å high. Any DFT that went into making the slab beforehand, as for its lattice constants, was done in our DFT code, another plane-wave PAW code.", "dft": "Plane-wave PAW DFT in VASP 6.6.1, with a cutoff of 500 eV, a 2×2 mesh of k-points shifted from Γ by 0.5 and 0.5 of a step, Gaussian smearing of 0.02 eV and a dipole correction. Each gas is one molecule in a box, at the same cutoff. The PAW datasets are VASP's Cl_h, H_GW and Si, whose projectors are applied in real space on slabs. Structures were converged on r²SCAN+rVV10's own forces, to 0.03 eV/Å unless a doubt says otherwise, by our optimiser, in which a learned potential only chooses the next point. Each energy is then a single point from a fresh start, with its total moment held at a whole number. Where a closed shell on a slab had orbitals that polarise easily, or a narrow gap, a start with opposed moments was tried too, and a triplet if that won, if the gap was narrow or, in r²SCAN+rVV10, if one atom had filled and empty levels close together. A molecule with a small gap was tried at other total moments. Other methods began from r²SCAN+rVV10's moments, and on a slab kept an open shell's total. The lowest state is given, and that search can miss a lower one. The values in HSE06-D3(BJ), rev-vdW-DF2 and RPBE are such single points on r²SCAN+rVV10's structures, and not those methods' own minima or saddles. RPBE has no dispersion term, so can put a state that dispersion binds, as it does a large adsorbed molecule, far too high. Short launches in RPBE start each run, seed its spins, and print the charges of r²SCAN+rVV10's orbitals, which they then hold still. Their energies and forces, of which VASP can warn, aren't used.", "search": "Paths were searched with the potential PET-MAD (PET-MAD-S 1.6, learned from r²SCAN without spin), with D3(BJ) added. From 2 choices of reacting atoms it relaxed 240 poses with the bonds half made, tried to climb from 1 of them to saddles, and drove the bonds from 78 other starts, and found 0 paths. A path, or another reaction altogether, may exist.", "zero_point_terms": "They are harmonic, from the vibrations of 16 atoms at and around the reacting bonds, with all the others held. Each is for r²SCAN+rVV10's own states, and needn't suit a method whose value is between others. DFT's are from central differences of 0.03 Å, which soften the turning of an X–H, so that a free H₂'s or HF's reads up to about 200i cm⁻¹. "}, "known_errors": ["This sort of step missed our check against measurements. Against 3 measured activation energies of hydrides' and HCl's sticking on Si(001) and Ge(001), with zero-point terms added and the lowest of our mechanisms for each, r²SCAN+rVV10 was off by 0.33 eV on average (98% of their mean size), and too low in each. On the same structures the error was 0.26 eV (77%) in HSE06-D3(BJ), 0.21 eV (62%) in rev-vdW-DF2, 0.19 eV (57%) in RPBE. An apparent activation energy of sticking is only a rough measure of the saddle's energy from the gas. These checks, and any counts of repeated searches, are from calculations in our DFT code, another code. On our DFT code's structures for 81 cases, VASP's barriers and energies differed from that code's by a mean 0.016 eV in r²SCAN+rVV10 (1.4% of their mean size), by 0.009 eV or less in HSE06-D3(BJ) and RPBE (under 1%), and by 0.031 eV in rev-vdW-DF2 (3%). In the 38 quickest of 64 cases that were repeated whole, r²SCAN+rVV10's values differed by a median 0.013 eV (1%). But three of those searches ended with another path or site, and had values up to fourfold, or 1.5 eV, apart.", "In 94 random steps of this kind, a second search with two to four times the tries found a path more than 0.1 eV lower, or one with no barrier, in 6, where barriers averaged 1.0 eV. Six slower ones hadn't ended, and neither search can find a mechanism that wasn't among its routes.", "In our DFT code, a finer k-mesh moved barriers and reaction energies by under 0.01 eV on average (under 1%), and by 0.17 eV at most.", "Energies are electronic ones, extrapolated to no smearing, with no zero-point, thermal or entropy terms and no spin–orbit coupling. They hold for this slab and coverage, and the slab's size wasn't varied for this case."], "reacting_bonds": {"where_the_product's_search_began": "SiCl₃ goes to a surface Si atom and SiCl₃ to the other", "bonds_to_form": ["Si83–Si2", "Si84–Si5"], "bonds_to_break": ["Si83–Si84"]}, "outcome": "No path for this step was found, so the barrier is unknown. One search ended thus: “The search with the potential found no path.” The product is the lowest that a separate search with the potential found, relaxed by DFT.", "values": [{"quantity": "barrier", "definition": "No path was found.", "eV": null}, {"quantity": "reaction energy", "definition": "The energy of the surface after the step less that of the reactants apart. It's negative where the step releases energy.", "eV": {"r²SCAN+rVV10": -1.89, "HSE06-D3(BJ)": -2.15, "rev-vdW-DF2": -1.82, "RPBE": 0.0}, "agreement": "The slab's 3 methods with dispersion agree on the sign, and span 0.33 eV, or 17% of r²SCAN+rVV10's value.", "zero_point_term_to_add_eV": {"r²SCAN+rVV10": 0.05}}], "notes": ["HSE06-D3(BJ)'s exact exchange is on VASP's coarser grid (PRECFOCK = Fast). "], "states": {"about": "All of these are r²SCAN+rVV10's, unless a key names another method. An atom's number is its place in the cell, and a bonded neighbour is any atom within about 1.3 times the sum of the covalent radii, which at a saddle can be a mere contact. Energies count from the surface before the step, with any arriving gas far away. Stiff vibrations are the harmonic ones above 1300 cm⁻¹, of the atoms around the reacting bonds alone. A slab's gap and edges are those of the whole thin slab at its k-points, surface states and underside included, so they aren't the material's own. Those points omit Γ, so they can overstate even the slab's gap, and serve only to compare states. Where a molecule has no bound empty level, its LUMO is a state of its box. The dipole is the whole cell's, and is positive where its positive end is on top. Bader's charges are left out where their basins were doubtful, and on a slab with covalent bonds between like atoms, where their signs can mislead. Hirshfeld's are on another scale, and are usually several times smaller. ", "in_order": [{"state": "the surface before the step", "is": "a minimum", "stiff_vibrations_per_cm": [2134, 2159], "bonded_neighbours_Å": {"Si2": "Si5 2.28, Si4 2.37, Si14 2.41", "Si5": "Si2 2.28, Si17 2.32, Si3 2.34"}, "hirshfeld_charges_e": {"Si2": -0.07, "Si5": 0.1}, "gap_eV": {"r²SCAN+rVV10": 0.98, "HSE06-D3(BJ)": 1.4}, "band_edges_from_the_vacuum_eV": {"r²SCAN+rVV10": {"highest_filled": -5.14, "lowest_empty": -4.16}, "HSE06-D3(BJ)": {"highest_filled": -5.36, "lowest_empty": -3.96}}, "dipole_e_Å": -0.07}, {"state": "the arriving gas", "is": "a molecule of Si₂Cl₆", "lengths_Å": {"Si83–Si84": 2.33}, "bonded_neighbours_Å": {"Si83": "Cl89 2.03, Cl88 2.03, Cl90 2.03, Si84 2.33", "Si84": "Cl85 2.03, Cl86 2.03, Cl87 2.03, Si83 2.33"}, "hirshfeld_charges_e": {"Si83": 0.26, "Si84": 0.26}, "homo_lumo_gap_eV": {"r²SCAN+rVV10": 6.09, "HSE06-D3(BJ)": 6.82}}, {"state": "the surface after the step", "is": "a minimum", "energy_eV": -1.89, "lengths_Å": {"Si83–Si2": 2.44, "Si84–Si5": 2.45, "Si83–Si84": 4.31}, "stiff_vibrations_per_cm": [2173, 2174], "bonded_neighbours_Å": {"Si2": "Si4 2.37, Si14 2.40, Si5 2.41, Si83 2.44", "Si5": "Si3 2.37, Si17 2.40, Si2 2.41, Si84 2.45", "Si83": "Cl88 2.05, Cl89 2.05, Cl90 2.06, Si2 2.44", "Si84": "Cl85 2.05, Cl86 2.05, Cl87 2.06, Si5 2.45"}, "hirshfeld_charges_e": {"Si2": 0.01, "Si5": 0.01, "Si83": 0.28, "Si84": 0.28}, "gap_eV": {"r²SCAN+rVV10": 2.04, "HSE06-D3(BJ)": 2.47}, "band_edges_from_the_vacuum_eV": {"r²SCAN+rVV10": {"highest_filled": -5.8, "lowest_empty": -3.76}, "HSE06-D3(BJ)": {"highest_filled": -6.07, "lowest_empty": -3.6}}, "dipole_e_Å": -0.34}]}, "structures": {"about": "Positions in Å of the reacting groups and the atoms that hold them, with the vacuum along +z. The slab is periodic in its plane, so two bonded atoms may be printed a cell apart. The minima and saddles are r²SCAN+rVV10's.", "the surface before the step": "Si2 3.76 1.17 15.17; Si3 7.64 1.34 14.81; Si4 1.95 2.67 14.85; Si5 5.56 2.35 14.45; Si14 3.89 0.04 13.04; Si17 5.74 4.13 12.96", "the surface after the step": "Si2 3.85 1.31 15.06; Si3 7.69 1.41 14.92; Si4 1.91 2.67 14.92; Si5 5.76 2.77 15.06; Si14 3.86 -0.01 13.05; Si17 5.74 4.09 13.05; Si83 3.78 0.15 17.21; Si84 5.83 3.94 17.21; Cl85 4.08 3.53 18.19; Cl86 7.47 3.22 18.20; Cl87 5.95 5.96 17.58; Cl88 5.53 0.55 18.19; Cl89 2.13 0.86 18.21; Cl90 3.65 -1.88 17.58"}, "run_times": ["relaxations with the learned potential PET-MAD and D3(BJ) (82 atoms): 22 s on 8 vCPUs (AMD EPYC).", "search for the step's paths with the learned potential PET-MAD and D3(BJ), 2 runs (90 atoms): 2,812 to 8,384 s each on 16 vCPUs (AMD EPYC, Intel Xeon).", "search for the lowest product with the learned potential PET-MAD and D3(BJ) (90 atoms): 234 s on 16 vCPUs (AMD EPYC).", "r²SCAN+rVV10 relaxation in VASP, with the learned potential PET-MAD choosing the steps (82 atoms): 613 s on 16 vCPUs (AMD EPYC).", "r²SCAN+rVV10 single point in VASP, after a rough start in RPBE, 2 runs (82 to 90 atoms): 240 to 789 s each on 32 vCPUs (AMD EPYC).", "r²SCAN+rVV10 relaxation of a molecule in VASP, with the learned potential PET-MAD choosing the steps (8 atoms): 503 s on 8 vCPUs (Intel Xeon).", "r²SCAN+rVV10 single point of a molecule in VASP, after a rough start in RPBE (8 atoms): 151 s on 8 vCPUs (AMD EPYC).", "r²SCAN+rVV10 relaxation in VASP, with the learned potential PET-MAD choosing the steps (90 atoms): 263 s on 32 vCPUs (AMD EPYC).", "rev-vdW-DF2 single point of a molecule in VASP, after a rough start in RPBE (8 atoms): 61 s on 8 vCPUs (AMD EPYC).", "RPBE single point of a molecule in VASP, after a rough start in RPBE (8 atoms): 37 s on 8 vCPUs (Intel Xeon).", "HSE06-D3(BJ) single point of a molecule in VASP, after a rough start in RPBE (8 atoms): 34 s on 8 vCPUs (AMD EPYC).", "rev-vdW-DF2 single point in VASP, after a rough start in RPBE, 2 runs (82 to 90 atoms): 505 to 639 s each on 16 vCPUs (AMD EPYC).", "RPBE single point in VASP, after a rough start in RPBE, 2 runs (82 to 90 atoms): 183 to 333 s each on 16 vCPUs (AMD EPYC, Intel Xeon).", "HSE06-D3(BJ) single point in VASP, after a rough start in RPBE, 2 runs (82 to 90 atoms): 705 to 1,118 s each on 32 vCPUs (AMD EPYC).", "r²SCAN+rVV10 force constants by finite differences in VASP, 2 runs (82 to 90 atoms): 3,173 to 7,134 s each on 32 vCPUs (AMD EPYC, Intel Xeon).", "r²SCAN+rVV10 force constants by finite differences in VASP (8 atoms): 1,867 s on 8 vCPUs (AMD EPYC)."]}